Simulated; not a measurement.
{"formula": "CaLa2Ga2", "space_group": "P4/mbm", "property": "relaxed structure and formation energy", "method": {"name": "r²SCAN", "program": "dft", "known_error": "On alloys and other crystals with few anions or none in our tests, it missed measured formation enthalpies by 0.05 eV per atom and volumes by 1.5% on average. Its competing phases and elements may have used any of our builds. Put on one zero, their energies agreed within 0.13 meV per atom in nine of ten, but about one magnetic run in fifty ended in another state."}, "notes": ["A learned potential took the relaxation's first steps, and DFT finished it. No distortion of lower symmetry was looked for, except any that an order of spins or orbitals brings, so the crystal may be unstable against one.", "The hull is built from a list of measured and predicted phases of these elements, in the same method. Most of those were relaxed by a learned potential and then loosely by DFT, which in a few left the potential's cell as it was.", "The states at the Fermi level are averaged over about 0.1 eV.", "The formation energy is relative to fcc Ca, double hcp La and α-Ga.", "Our list of phases has no other structure of this formula, so none was compared.", "r²SCAN can give a metal moments that are too large, or that the real one lacks, and can choose the wrong order."], "caution": "Some of these results are doubtful; see the notes after them.", "structure": {"cell": {"a": 8.153, "c": 4.476}, "sites": [["Ca", "2a", 0, 0, 0], ["La", "4h", 0.1725, 0.6725, 0.5], ["Ga", "4g", 0.3845, 0.8845, 0]], "relaxed_in": "r²SCAN", "before_relaxation": {"source": "a calculated one from the Alexandria database", "space_group": "P4/mbm", "cell": {"a": 8.109, "c": 4.502}, "sites": [["Ca", "2a", 0, 0, 0], ["La", "4h", 0.175, 0.675, 0.5], ["Ga", "4g", 0.3847, 0.8847, 0]]}}, "values": {"formation_energy_eV_per_atom": -0.545, "energy_above_hull_meV_per_atom": 41, "cohesive_energy_eV_per_atom": 3.67, "band_gap_eV": 0.0, "states_at_fermi_level_per_eV_per_atom": 0.84, "unenhanced_sommerfeld_coefficient_mJ_per_K2_per_mol_of_atoms": 1.99, "density_g_per_cm3": 5.1, "volume_Å3_per_atom": 29.76, "magnetic_order": "ferromagnetic", "kind_of_order_is_decided_in_this_method": false, "net_moment_μB_per_formula_unit": 1.07, "dimensions_of_bonding": 3, "is_polar": false, "nearest_neighbours_Å": {"Ga–Ga": 2.66, "Ca–Ga": 3.27, "La–Ga": 3.28}, "neighbours": {"Ca": "4 Ga at 3.27 Å and 8 La at 3.76 Å [distorted cuboctahedron]", "La": "6 Ga (4 at 3.28 and 2 at 3.31 Å), 4 Ca at 3.76 Å and 1 La at 3.98 Å", "Ga": "1 Ga at 2.66 Å, 2 Ca at 3.27 Å and 6 La (4 at 3.28 and 2 at 3.31 Å)"}, "lowest_mixture_of_other_formulas": [{"formula": "CaLaGa", "space_group": "P6_3/mmc", "share_of_atoms": 0.6, "formation_energy_eV_per_atom": -0.516, "structure_is_from": "Alexandria"}, {"formula": "LaGa", "space_group": "Cmcm", "share_of_atoms": 0.4, "formation_energy_eV_per_atom": -0.69, "structure_is_from": "the Materials Project"}], "energy_above_that_mixture_meV_per_atom": 41}, "notes_on_the_results": {"notes": ["The magnetic order is undecided, since a rougher run with opposed spins, which are slight within the atomic spheres, ended near or below parallel spins and wasn't followed up."]}, "run_times": {"relaxation_and_ground_state": ["The learned potential PET-MAD, first guess at the structure, which DFT may not use (10 atoms): 12 s on 4 vCPUs (AMD EPYC).", "r²SCAN single point, 8 runs (10 atoms): from 12 s (160 k-points, light settings) to 79 s (160 k-points, spin-polarised, light settings) on 4 vCPUs, summing to 4.1 min.", "r²SCAN single point, 4 runs (spin-polarised): from 16 s to 37 s (both of those: 20 atoms, 96 k-points, light settings) on 16 vCPUs (AMD EPYC), summing to 91 s.", "r²SCAN relaxation, 2 runs (10 atoms, 160 k-points, 5 steps): 11 s and 24 s (spin-polarised) on 16 vCPUs (AMD EPYC).", "r²SCAN single point with band energies (10 atoms, 300 k-points, bands at 84 k-points, spin-polarised): 28 s on 16 vCPUs (AMD EPYC).", "Together these used 58 vCPU-minutes."]}}